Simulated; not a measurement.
{"step": "MoH2(EtCp)2* → MoH2(cyclo[C(CHCH3)CHCHCHCH])(EtCp)* + H*", "abbreviations": {"EtCp": "ethylcyclopentadienyl, C7H9"}, "face": "Mo(110)", "about": "Part of a network of reactions for the thermal atomic layer deposition of Mo on itself. The slab was cut from the crystal at rev-vdW-DF2's lattice (a = 3.149 Å), and is 6.7 Å thick, with its lowest 50% of atoms held. In rev-vdW-DF2's tests of this slab with Cl, CO and an adatom, a finer k-mesh than the energies' moved an energy of adsorption by up to 0.03 eV (1.5%), a wider cell (where the site was the same) by 0.02 eV (0.8%), and more held layers by 0.02 eV (0.9%), where the percentages are of those energies' mean size. ", "method": "Plane-wave PAW DFT in our DFT code. rev-vdW-DF2 made the structures and vibrations, from starts that learned potentials proposed, and r²SCAN+rVV10, optB88-vdW and RPBE are single points on those structures. optB88-vdW is close kin to rev-vdW-DF2, so their agreement shows little, and RPBE has no dispersion, so it binds large fragments too weakly. A star marks what is adsorbed. Each fragment is alone in its cell on a clean face, where a film that grows is crowded and rough. Energies are electronic, with no zero-point energy unless they say so. The slab is Mo100, with its lowest 50 atoms held, in a cell of 1.75 nm² by 25 Å, with a dipole correction. Its k-mesh is 2×2 shifted for structures and 3×3 for energies, which are extrapolated from a Gaussian smearing of 0.2 eV. Each energy had a search for lower electronic states. rev-vdW-DF2's also tested for a magnet, and the other methods have spin only where it found one. Wavenumbers are with the slab held still, so by the reduced mass the stretch of a bond to one of its atoms is too low, by up to about half where that atom is much the lighter. Reactants and products are each at their lowest found, and apart, from runs that aren't among those timed here. For a metal complex that any cycle doses, a whole silane, H2, O2, O3 and N2O, that is only among the forms in which it lands from the gas. Free molecules and solids were relaxed in rev-vdW-DF2 too, in cells and meshes of their own, and each method has one cutoff for them and the slab. Atoms count as bonded within 1.22 times the sum of their covalent radii plus 0.1 Å, and hollows of different stacking aren't told apart.", "search": "The learned potential PET-MAD began 18 scans and 40 guesses with the bonds half made, and refined the lowest, which it also tried at 24 other places. Another learned potential climbed from 32 copies of the lowest tops. DFT tried 2 of the lowest paths, and a lower one may exist. Moves between sites and conformers are taken to be faster than the step. One calculator jumped between all these structures, which is the likely cause of any warning on its trajectory's energy.", "known_errors": ["Against 15 barriers of small molecules on Ru, Rh, Ir and NiAl, derived from measurements (three are those of functionals that match molecular beams, one of them RPBE), the mean absolute error was 0.41 eV (46% of the mean size) in rev-vdW-DF2, 0.50 (55%) in r²SCAN+rVV10, 0.35 (39%) in optB88-vdW and 0.16 (18%) in RPBE. On average rev-vdW-DF2 put the 7 from the gas 0.56 eV (77%) too low, the 5 splittings on the surface 0.29 eV (31%) too low and the 3 recombinations 0.28 eV (22%) too high. In rev-vdW-DF2, 29 differences between them of over 0.2 eV (0.87 on average) were 58% off, and 86% had the right sign. So rev-vdW-DF2 missed our pass mark (0.2 eV and 25%, with differences under 50% off and 85% right in sign). RPBE met it. Trends between faces are barely tested. No measured case had a halogen, a precursor or a large ligand, or was on Mo or a silicide.", "In all 26 whole reactions that were checked against tabulated enthalpies (of metal halides, carbonyls and RuO₄), all four methods put the way from the gaseous precursor to the film too far uphill, by a mean 1.6 to 1.9 eV a molecule (47% to 57% of the mean size). Their spread doesn't show this error, and how it's shared among the steps is unknown.", "A random 162 steps were searched again on PET-MAD alone, about three times as hard and from another seed. In rev-vdW-DF2 its top was over 0.1 eV lower (about 14% of a typical barrier) in 24, and that much higher in 11. Only 10 of the lower ones were converged saddles that lead to the products, and those were at most 0.5 eV lower.", "As a test of the program alone, VASP made r²SCAN+rVV10 single points on the same structures for 1099 steps of smaller fragments without spin. Its barriers differed from our DFT code's by a mean 0.004 eV (0.6% of their mean size), and by at most 0.03."], "outcome": "The top is a saddle that was converged on DFT's forces, with a negative curvature along its mode. DFT relaxations from its two sides gave the structures before and after it. Those could stop at 0.05 eV/Å, so either may be a shelf and no true minimum.", "top_above_the_reactants_eV": {"rev-vdW-DF2": 0.3, "r²SCAN+rVV10": 0.3, "optB88-vdW": 0.35, "RPBE": 0.48, "range": "0.18 eV, 50% of their mean size (0.05 eV without RPBE)"}, "top_above_the_free_molecule_eV": {"rev-vdW-DF2": -4.47, "r²SCAN+rVV10": -4.93, "optB88-vdW": -4.24, "RPBE": -1.7, "range": "3.23 eV, 84% of their mean size (0.69 eV without RPBE)", "signs": "agree"}, "reaction_energy_eV": {"rev-vdW-DF2": -0.75, "r²SCAN+rVV10": -0.9, "optB88-vdW": -0.67, "RPBE": -0.26, "range": "0.64 eV, 99% of their mean size (0.23 eV without RPBE)", "signs": "agree"}, "rates": {"about": "By transition-state theory, at kT/h over the highest in free energy of the top and the two sides, with no tunnelling, diffusion or count of equivalent paths. Where two fragments meet, a constant is per site, and is to be multiplied by both coverages. The adsorbate's atoms vibrate harmonically on a rigid slab, with imaginary modes and those under 50 cm⁻¹ raised to that, which understates the entropy of what is loosely bound.", "°C": [200, 300, 400], "forward": {"rev-vdW-DF2_zero_point_change_to_the_top_eV": -0.14, "rev-vdW-DF2_prefactor_over_the_top_at_300_°C_per_s": "2.9e+12", "log10_rate_constant_per_s": {"rev-vdW-DF2": [10.7, 11.0, 11.3], "r²SCAN+rVV10": [10.7, 11.1, 11.3], "optB88-vdW": [10.2, 10.7, 11.0], "RPBE": [8.8, 9.5, 10.0], "range": [1.9, 1.6, 1.3], "range_without_RPBE": [0.5, 0.4, 0.3]}}, "backward": {"rev-vdW-DF2_zero_point_change_to_the_top_eV": 0.03, "rev-vdW-DF2_prefactor_over_the_top_at_300_°C_per_s": "3.4e+13", "log10_rate_constant_per_s": {"rev-vdW-DF2": [1.9, 4.0, 5.4], "r²SCAN+rVV10": [0.4, 2.7, 4.4], "optB88-vdW": [2.3, 4.3, 5.7], "RPBE": [5.3, 6.8, 7.8], "range": [4.9, 4.1, 3.4], "range_without_RPBE": [1.9, 1.6, 1.3]}}, "from_the_gas": {"about": "Of an ideal gas that is trapped at every collision, and then either leaves or takes this step, on 15 sites a nm².", "collisions_per_site_and_s_at_10_Pa": [4800.0, 4400.0, 4000.0], "log10_chance_per_collision": {"rev-vdW-DF2": [0.0, 0.0, 0.0], "r²SCAN+rVV10": [0.0, 0.0, 0.0], "optB88-vdW": [0.0, 0.0, 0.0], "RPBE": [0.0, 0.0, 0.0], "range": [0.0, 0.0, 0.0], "range_without_RPBE": [0.0, 0.0, 0.0]}}}, "in_rev-vdW-DF2": {"apart": {"MoH2(EtCp)2*": "Mo to 4 Mo; C to 1 Mo (×3); C to 3 Mo; C to 2 Mo (×2); H to 1 Mo (×2)", "MoH2(cyclo[C(CHCH3)CHCHCHCH])(EtCp)*": "Mo to 4 Mo; C to 2 Mo (×2); C to 1 Mo (×3); C to 3 Mo; H to 1 Mo (×2)", "H*": "H to 3 Mo"}, "along_the_path": {"before": {"eV_against_the_top_on_the_structures_mesh": -0.16, "parting_C6–H7_Å": 1.15, "bonded": "Mo to 4 Mo; H to 1 Mo (×3); C to 3 Mo; C to 1 Mo (×2); C to 2 Mo (×2)"}, "top": {"eV_against_the_top_on_the_structures_mesh": 0.0, "parting_C6–H7_Å": 1.46, "bonded": "Mo to 4 Mo; C to 1 Mo (×4); H to 1 Mo (×3); C to 2 Mo (×2)"}, "after": {"eV_against_the_top_on_the_structures_mesh": -0.59, "parting_C6–H7_Å": 2.42, "bonded": "Mo to 4 Mo; C to 1 Mo (×3); H to 3 Mo; C to 2 Mo (×2); C to 3 Mo; H to 1 Mo (×2)"}}, "at_the_top": {"bonds_to_the_slab_Å": {"Mo1–Mo(s)": [2.66, 2.74, 2.9, 3.15], "C6–Mo(s)": [2.45], "H7–Mo(s)": [1.82], "C9–Mo(s)": [2.55, 2.7], "C10–Mo(s)": [2.2], "C12–Mo(s)": [2.4], "C14–Mo(s)": [2.16], "C16–Mo(s)": [2.33, 2.51], "H34–Mo(s)": [1.9], "H35–Mo(s)": [1.93]}, "own_bonds_Å": {"C2–C6": 1.52, "C6–C9": 1.46, "C9–C10": 1.47, "C10–C12": 1.46, "Mo1–C14": 2.44, "C12–C14": 1.49, "Mo1–H15": 2.1, "C9–C16": 1.51, "C14–C16": 1.51, "C18–C22": 1.53, "Mo1–C25": 2.32, "C22–C25": 1.5, "Mo1–C26": 2.32, "C25–C26": 1.43, "Mo1–C28": 2.33, "C26–C28": 1.43, "Mo1–C30": 2.34, "C28–C30": 1.43, "Mo1–C32": 2.32, "C25–C32": 1.44, "C30–C32": 1.42, "Mo1–H34": 1.83, "Mo1–H35": 1.86}, "bader_charge_e": -1.58, "bader_charges_e": {"Mo1": 0.84, "C2": 0.03, "C6": -0.09, "C9": -0.18, "C10": -0.2, "C12": -0.24, "C14": -0.32, "C16": -0.28, "C18": 0.03, "C22": 0.07, "C25": -0.12, "C26": -0.13, "C28": -0.2, "C30": -0.11, "C32": -0.14}, "work_function_eV": {"clean": 4.84, "with_it": 3.73}, "d_band_centre_of_the_bonded_atoms_when_clean_eV": -0.2, "largest_move_of_a_slab_atom_Å": 0.17, "wavenumbers_cm-1": "906i 24 40 64 75 80 94 100 127 141 171 181 194 224 227 249 254 263 280 322 346 359 377 418 421 444 519 526 573 575 578 591 612 616 631 673 704 746 762 792 802 809 820 847 855 876 886 898 934 941 963 972 983 997 1017 1027 1031 1034 1044 1046 1058 1093 1109 1135 1182 1184 1194 1204 1213 1244 1254 1280 1290 1307 1331 1336 1343 1351 1354 1364 1381 1423 1427 1440 1442 1449 1454 1696 2618 2811 2905 2923 2942 2945 2949 2972 2992 2994 3004 3007 3019 3087 3119 3120 3139", "structure_Å": "Mo1 0.00 0.00 2.19; C2 -5.38 4.43 3.52; H3 -4.86 4.22 4.47; H4 -4.98 5.36 3.09; H5 -6.44 4.60 3.73; C6 -5.21 3.26 2.56; H7 -6.31 3.56 1.65; H8 -5.75 2.35 2.90; C9 -3.86 2.92 2.11; C10 -2.74 3.87 2.18; H11 -2.81 4.83 2.70; C12 -1.50 3.13 2.05; H13 -0.55 3.56 2.43; C14 -1.78 1.68 2.25; H15 -1.37 1.23 3.21; C16 -3.26 1.53 2.06; H17 -3.76 0.73 2.62; C18 -2.25 -2.51 4.39; H19 -3.13 -2.67 5.01; H20 -2.58 -2.23 3.38; H21 -1.72 -3.47 4.31; C22 -1.36 -1.42 5.00; H23 -1.93 -0.50 5.14; H24 -1.04 -1.74 6.01; C25 -0.11 -1.12 4.22; C26 0.56 -1.97 3.28; H27 0.21 -2.94 2.93; C28 1.78 -1.34 2.86; H29 2.59 -1.83 2.29; C30 1.89 -0.11 3.57; H31 2.69 0.61 3.45; C32 0.73 0.04 4.39; H33 0.52 0.88 5.05; H34 0.77 1.63 1.88; H35 -1.56 -0.91 1.74; Mo(s) -0.75 -1.43 0.07; Mo(s) -1.66 1.23 0.15; Mo(s) 1.98 -1.32 0.12; Mo(s) 1.18 1.26 0.06; Mo(s) -5.29 3.72 0.15; Mo(s) -2.49 3.89 0.00; Mo(s) -4.33 1.22 0.01"}}, "notes": ["Whatever has over nine atoms other than H is in a wider cell than the rest. Each energy is taken against its own cell's clean slab."], "doubts": ["Some of these results are doubtful; see the notes after them."], "notes_on_the_results": {"doubts": ["MoH2(EtCp)2* has a ring that lies on the slab, and holds its Mo by only one carbon, so it's well on the way to splitting.", "MoH2(cyclo[C(CHCH3)CHCHCHCH])(EtCp)* has a ring that lies on the slab, and holds its Mo by only one carbon, so it's well on the way to splitting.", "On PET-MAD the molecule broke as it landed in 36 of 112 tries, so it probably also has a faster way to split than this one."]}, "run_times": ["a search for a fragment's poses with the learned potential PET-MAD (135 atoms): 2,221 s on 16 vCPUs (Intel Xeon).", "a search for a step's saddles with the learned potential PET-MAD (135 atoms): 1,198 s on 16 vCPUs (Intel Xeon).", "rev-vdW-DF2 search for a saddle and its ends in our DFT code, with the learned potential PET-MAD choosing the steps (135 atoms): 4,626 s on 16 vCPUs (Intel Xeon).", "rev-vdW-DF2 relaxation of a slab in our DFT code (100 atoms): 112 s on 16 vCPUs (AMD EPYC).", "rev-vdW-DF2 single point on a slab in our DFT code, with a search for lower electronic states, 3 runs (100 to 135 atoms): 64 to 708 s each on 16 vCPUs (AMD EPYC).", "r²SCAN+rVV10 single point on a slab in our DFT code, with a search for lower electronic states, 2 runs (100 to 135 atoms): 253 to 398 s each on 16 vCPUs (AMD EPYC).", "optB88-vdW single point on a slab in our DFT code, with a search for lower electronic states, 2 runs (100 to 135 atoms): 78 to 419 s each on 16 vCPUs (AMD EPYC, Intel Xeon).", "RPBE single point on a slab in our DFT code, with a search for lower electronic states, 2 runs (100 to 135 atoms): 63 to 135 s each on 16 vCPUs (AMD EPYC, Intel Xeon).", "searches for saddles and their ends with a learned potential, and not DFT (135 atoms): 27 s on one shared H100.", "rev-vdW-DF2 force constants of an adsorbate by finite differences in our DFT code, 6 runs (135 atoms): 1,044 to 5,138 s each on 16 vCPUs (AMD EPYC, Intel Xeon)."]}